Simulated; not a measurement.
{"formula": "CrMnGaC", "space_group": "P6_3mc", "property": "magnetic ground state among collinear orders", "method": {"name": "r²SCAN", "program": "dft", "known_error": "On metals of V to Ni other than oxides and halides in our tests, it told rightly whether a magnet has a net moment or is an antiferromagnet in 82 of 96, made strong magnets' net moments 14% too large on average, and gave moments to 13 of 22 that have no magnetic order. Its competing phases and elements may have used any of our builds. Put on one zero, their energies agreed within 0.13 meV per atom in nine of ten, but about one magnetic run in fifty ended in another state."}, "notes": ["The moments are spins alone, and a site's is that within a sphere whose radius is about 0.4 of its atom's shortest bond.", "r²SCAN puts the magnetic metals Cr, Fe and Co too low in energy beside many of their compounds, so one that has been made can seem unstable, most of all where that element is among its competing phases.", "Plain r²SCAN's moments in the antiferromagnetic metals that we tested were about right where the measured ones are large, but 1 to 2 μB too high where those are about 2 μB or less. Plain r²SCAN also gives moments, small or large, to many metals that have no magnetic order."], "caution": "Some of these results are doubtful; see the notes after them.", "values": {"magnetic_order": "antiferromagnetic", "kind_of_order_is_decided_in_this_method": true, "net_moment_μB_per_formula_unit": 0.0, "site_moments_μB": {"Cr": [1.02, -1.02], "Mn": [2.75, -2.75], "Ga": [0.07, -0.07], "C": [0.06, -0.06]}, "list_of_orders": [{"order": "the ground state's order (spins opposed in all of the Cr–Mn pairs at 2.68 Å and none at 4.08 Å)", "energy_meV_per_magnetic_atom": -26}, {"order": "parallel spins on Mn with Cr opposed", "energy_meV_per_magnetic_atom": -19.9}, {"order": "parallel spins (1.7 μB on Cr)", "energy_meV_per_magnetic_atom": 0}, {"order": "spins opposed in none of the Cr–Mn pairs at 2.68 Å and all at 4.08 Å (1.7 μB on Cr)", "energy_meV_per_magnetic_atom": 0.1}]}, "structure": {"cell": {"a": 2.943, "c": 12.312}, "sites": [["Cr", "2b", "1/3", "2/3", 0], ["Mn", "2b", "1/3", "2/3", 0.3312], ["Ga", "2b", "1/3", "2/3", 0.6639], ["C", "2a", 0, 0, 0.4215]], "relaxed_in": "r²SCAN", "starting_structure": "a calculated one from the Open Quantum Materials Database"}, "ground_state": {"method": "r²SCAN", "program": "dft", "energy_above_hull_meV_per_atom": 14}, "notes_on_the_results": {"notes": ["By their coarse meshes of k-points, the list's energies can be several meV off.", "Spins are opposed in all of the Cr–Mn pairs at 2.68 Å and in none of the Cr–Cr pairs at 2.94 Å. The spins form (001) layers 2.1 to 4.1 Å apart, two up and two down.", "This is the lowest state found from 24 collinear starts. The list's distances and energies, per Cr or Mn atom, are from rougher runs with fewer k-points, on one structure close to the final one. With the two compared states relaxed and with the full k-points, this state lies 5.4 meV per Cr or Mn atom below the state whose large Mn spins are parallel. The list leaves out further states, from +49 up."]}}